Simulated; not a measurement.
{"formula": "WSe2", "space_group": "P6_3/mmc", "property": "point defect", "of": {"defect": "La on W's site"}, "method": {"name": "HSE06 supercell at one k-point, with the atoms relaxed from where r²SCAN+rVV10 left them after a search in PBEsol, and corrected for its size, with r²SCAN+rVV10's changes of energy in a larger supercell of 114 atoms", "program": "VASP 6.6.1, with our DFT code for the band gap and the permittivities, and pydefect 0.10.1 for the correction", "known_error": "This sort of defect wasn't checked systematically, but donors' levels deeper than 0.1 eV were 0.3 eV from measured ones on average, and anion vacancies' 0.5 eV; those tests had no larger supercell and no relaxation in the hybrid. This method failed a later check on impurities of many sorts, though it would have passed without the cases in Ge. It missed 11 of 52 measured levels, and we allowed at most a fifth. With each missed one put at a band edge, it was off by 17% of the gap on average, and a guess of mid-gap by 24%. That leaves out 54 more, which it hadn't settled or hadn't been run for. Of the 33 in hosts other than Ge it missed 2, and was off by 9%, against that guess's 24%."}, "notes": ["Charges from +1 to −2 were calculated, in a supercell of 54 atoms whose images lie 9.9 Å apart. There, at one mean-value k-point, away from Γ, VASP relaxed 13 defect structures with PBEsol, and then, with r²SCAN+rVV10, the best at each charge that the defect held. A relaxation stops, often at its first step in the second functional, once it is predicted to gain under 4 meV more in the first or 8 meV in the second, and that gain is counted. One that runs out of steps may have up to 50 meV left. The size correction (after Kumagai and Oba) uses a static permittivity of 6.4 to 14.6 by axis.", "Where La has a partly filled d or f shell, its levels are less sure, since its starting structures and spins come from semilocal functionals, and a hybrid too can misplace such a shell.", "No charge more negative than −2 was calculated, though it may reach one, so a level may be missing. This La has three valence electrons fewer than the W that it replaces, so the defect could take electrons as far as a charge of −3, and may well have further acceptor levels. Each charge's spin was chosen at a k-point that splits degenerate levels, and in PBEsol unless another came close there, so a higher one may be the true one. Only the nearest neighbours are listed, so longer bonds may be left out.", "The remaining notes are on the crystal's structure and ground state.", "The gap in r²SCAN+rVV10 is typically 20 to 30% too narrow, by our tests."], "values": {"host_band_gap_eV": 1.52, "stable_charges": [0, -1, -2], "further_charges_may_be_stable": true, "transition_levels": [{"charges": "0/-1", "above_valence_band_eV": 0.44, "below_conduction_band_eV": 1.08}, {"charges": "-1/-2", "above_valence_band_eV": 0.9, "below_conduction_band_eV": 0.62}], "capture_of_a_carrier": {"charge_before": 0, "captures": "electron", "zero_phonon_line_eV": 1.08, "relaxation_energy_eV": 0.1, "mean_phonon_energy_meV": 19, "huang_rhys_factor": 5.5, "classical_barrier_to_nonradiative_capture_eV": 2.32, "emission_peak_if_radiative_eV": 0.98, "emission_width_at_300_K_eV": 0.18}}, "structure": {"cell": {"a": 3.3, "c": 13.149}, "sites": [["W", "2c", "1/3", "2/3", 0.25], ["Se", "4f", "1/3", "2/3", 0.6233]], "relaxed_in": "r²SCAN+rVV10", "starting_structure": "a measured one from the Crystallography Open Database"}, "ground_state": {"method": "r²SCAN+rVV10", "program": "our DFT code", "energy_above_hull_meV_per_atom": 0, "magnetic_order": "none"}, "notes_on_the_results": {"notes": ["VASP then relaxed the perfect cell and four of the defect's structures in HSE06, on the same lattice but without dispersion forces. The perfect cell's atoms moved by up to 0.02 Å, which gained 0.13 eV, and the defect's structures were given the same moves beforehand. The valence-band top is the perfect cell's highest level, moved by r²SCAN's step from its k-point to the true top. The gap of 1.52 eV is HSE06's by our DFT code on r²SCAN's structure, plus the 0.02 eV by which relaxing widened it at the cell's k-point. These values leave out spin–orbit coupling, which narrows the ground state's gap by 0.08 eV.", "With r²SCAN+rVV10, VASP also relaxed the states that are stable or nearly so in a larger supercell, of 114 atoms whose images lie 14.4 Å apart, and corrected them likewise. That changed their energies by −0.44 eV at 0, −0.38 eV at −1 and −0.49 eV at −2. HSE06 wasn't run in that cell, and its energies at those charges are given the same changes. A still larger cell might move a level by up to as much again, either way.", "As the Fermi level rises through the gap, the defect's charge goes from 0 to −1, then −2. (0/−1) lies 0.44 eV above the valence-band top and 1.08 eV below the conduction-band bottom. (−1/−2) lies 0.90 eV above the valence-band top and 0.62 eV below the conduction-band bottom. No positive state was found to be stable in the gap.", "Counting from the valence-band top, the study from r²SCAN+rVV10's energies, in HSE06's gap of 1.50 eV on r²SCAN's structure, has (0/−1) at 0.43 eV; (−1/−2) at 0.83 eV.", "At a charge of −1, with two unpaired electrons and 78% of the atoms' spin on six W, it has 6 Se at 2.80 Å, where W had 6 Se at 2.52 Å. At a charge of −2, with one unpaired electron and 68% of the atoms' spin on two W, it has 6 Se at 2.77 to 2.80 Å and 2 W at 3.36 Å, where W had 6 Se at 2.52 Å and 2 W at 3.30 Å. At a charge of 0, with one unpaired electron and 86% of the atoms' spin on six W, it has 6 Se at 2.80 Å and 1 W at 3.41 Å, where W had 6 Se at 2.52 Å and 1 W at 3.30 Å.", "The defect's own relaxation in HSE06 gained 0.02 eV at +1, 0.01 eV at 0, 0.00 eV at −1 and 0.01 eV at −2.", "At a charge of 0 the defect can capture an electron from the conduction-band bottom, which frees 1.08 eV. The atoms then move, by 1.8 amu^½ Å in mass-weighted distance, and give 0.10 eV to phonons, so the emission peaks at 0.98 eV. By the forces that set off that motion, the phonons' mean energy is 19 meV, and so the Huang–Rhys factor is 5.5. That makes the band 0.10 eV wide at half its height in the cold, and 0.18 eV at 300 K. The two states' parabolas cross 2.3 eV up, which is the classical barrier to capture without light. Any error in HSE06's gap passes into these energies. Stiff modes rule the phonons' mean energy, so the Huang–Rhys factor is a lower bound. In our one test, HSE06 put the emission of C in GaN 0.6 eV too low.", "The functionals r²SCAN+rVV10, HSE06 and DD-RSH-CAM agree that this defect can turn negative (an acceptor level), and that it is stable at a charge of 0, −1 and −2. A level counts here however deep it is, and needn't dope the crystal. Further charges may be stable in each. Of the levels that can be compared, (−1/−2) differs most: r²SCAN+rVV10, HSE06 and DD-RSH-CAM put it 55%, 59% and 61% of the way up their gaps, and differ by 6% of the gap. These results aren't independent: each hybrid starts from r²SCAN+rVV10's structures and spins and tries no other charge, and r²SCAN+rVV10 takes HSE06's band edges.", "Across a series of dopants on W's site in this crystal, r²SCAN+rVV10, HSE06 and DD-RSH-CAM mostly agree on the trend of the levels that all three give as values. Among 15 dopants, 109 pairs of those levels have the same charges and lie at least 5% of the gap apart in some functional, and all three put 108 of these pairs in the same order. That leaves out any level that one of them doesn't settle, on which they may agree less. On whether a dopant can turn positive, negative, both or neither anywhere in the gap, they agree for 13 of the 15 whose stable charges all three give."]}, "run_times": {"this_property": ["Our DFT code, r²SCAN single point, 2 runs (6 atoms): 4 s (363 k-points) and 6 s (98 k-points) on 4 vCPUs.", "Our DFT code, r²SCAN single point with band energies, 3 runs (6 atoms): from 4 s (98 k-points, bands at 27 k-points) to 15 s (243 k-points, bands at 4 k-points) on 4 vCPUs, summing to 28 s.", "Our DFT code, HSE06 single point with band energies (6 atoms, 128 k-points, bands at 3 k-points): 21 s on 16 vCPUs (AMD EPYC).", "Our DFT code, r²SCAN DFPT Γ-point phonons, permittivity and Born charges with their ground state (6 atoms, 128 k-points, further k-points of its own for the field's response): 44 s on 4 vCPUs (AMD EPYC 9R45).", "pydefect, finite-size charge corrections, 21 runs: 2 to 4 s each on 4 vCPUs (Intel Xeon), summing to 50 s.", "Its runs, timed or not, include those on the perfect crystal, and the semilocal search for the defect's structures."]}}